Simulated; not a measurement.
{"formula": "Cs4PaSe4", "space_group": "I-42m", "property": "relaxed structure and formation energy", "method": {"name": "r²SCAN+rVV10", "program": "dft", "known_error": "On compounds of Pa to Cm in our tests, with or without rVV10, it missed over 50 measured formation enthalpies by 0.07 to 0.08 eV per atom and 147 volumes by 2.2% on average. Its competing phases and elements may have used any of our builds. Put on one zero, their energies agreed within 0.13 meV per atom in nine of ten, but about one magnetic run in fifty ended in another state."}, "notes": ["A learned potential took the relaxation's first steps, and DFT finished it. No distortion of lower symmetry was looked for, except any that an order of spins or orbitals brings, so the crystal may be unstable against one.", "The values with spin–orbit coupling rest on a further run, with no atom moved and the spins started along c. All the others leave it out. With Pa to Cm we haven't tested the coupling's effect on the formation energy against measurement, and it can differ much between functionals and between programs.", "The hull is built from a list of measured and predicted phases of these elements, in the same method. Most of those were relaxed by a learned potential and then loosely by DFT, which in a few left the potential's cell as it was.", "In our tests the cohesive energies of Th to Cm missed by up to 1 eV per atom.", "The formation energy is relative to bcc Cs, tetragonal Pa and trigonal Se.", "Our list of phases has no other structure of this formula, so none was compared.", "Few compounds of Pa have been made, so a missing competing phase is likelier than usual.", "A partly filled 5f shell has several states in r²SCAN, and a calculation can end in one that is up to 0.1 eV per atom above the lowest, with another gap and another ranking of the magnetic orders.", "The moments on protactinium are the spins alone, without the orbital moment, which opposes the spin and is usually as large or larger. The real moments on protactinium, and their order, may be quite different, or they may vanish.", "Protactinium has no stable isotope, so this crystal is radioactive.", "With spin–orbit coupling a gap in r²SCAN+rVV10 is usually too narrow, so it needn't be nearer the real one than the gap without.", "r²SCAN+rVV10 can choose the wrong magnetic order, or give one to a crystal that really has none."], "caution": "Some of these results are doubtful; see the notes after them.", "structure": {"cell": {"a": 7.375, "c": 14.611}, "sites": [["Cs", "8i", 0.1937, 0.1937, 0.3554], ["Pa", "2a", 0, 0, 0], ["Se", "8i", 0.2093, 0.2093, 0.1094]], "relaxed_in": "r²SCAN+rVV10", "before_relaxation": {"source": "a guess, made by putting other elements into a known structure and scaling its cell", "space_group": "I-42m", "cell": {"a": 7.55, "c": 14.837}, "sites": [["Cs", "8i", 0.1965, 0.1965, 0.3561], ["Pa", "2a", 0, 0, 0], ["Se", "8i", 0.2046, 0.2046, 0.108]]}}, "values": {"formation_energy_eV_per_atom": -1.435, "energy_above_hull_meV_per_atom": 87, "cohesive_energy_eV_per_atom": 3.74, "band_gap_eV": 0.87, "gap_is_direct": true, "least_direct_gap_eV": 0.87, "density_g_per_cm3": 4.51, "volume_Å3_per_atom": 44.15, "magnetic_order": "ferromagnetic", "kind_of_order_is_decided_in_this_method": false, "net_moment_μB_per_formula_unit": 1.0, "formation_energy_with_spin_orbit_eV_per_atom": -1.436, "band_gap_with_spin_orbit_eV": 0.68, "dimensions_of_bonding": 3, "is_polar": false, "nearest_neighbours_Å": {"Pa–Se": 2.71, "Cs–Se": 3.6}, "neighbours": {"Cs": "6 Se at 3.60 to 3.90 Å and 1 Pa at 3.83 Å [CsSe₆ octahedron, angles 68 to 111°]", "Pa": "4 Se at 2.71 Å [PaSe₄ tetrahedron]", "Se": "1 Pa at 2.71 Å and 6 Cs at 3.60 to 3.90 Å"}, "lowest_mixture_of_other_formulas": [{"formula": "Cs2PaSe3", "space_group": "C2/m", "share_of_atoms": 0.667, "formation_energy_eV_per_atom": -1.623, "structure_is_by_analogy": true}, {"formula": "Cs2Se", "space_group": "Pnma", "share_of_atoms": 0.333, "formation_energy_eV_per_atom": -1.319, "structure_is_from": "the Materials Project"}], "energy_above_that_mixture_meV_per_atom": 87}, "notes_on_the_results": {"notes": ["Another state ties with parallel spins, which are shown by convention.", "The magnetic order is undecided, since the lowest states are too close to rank with confidence. The spins lie 7.4 Å or more apart and hardly couple, so they would be paramagnetic at all but the lowest temperatures.", "The band gap is direct, at the zone-boundary point k = (0.5, 0, 0.5). Both edges of the gap belong to the majority spin. The valence bands are as high at a point near k = (0.28, 0, 1), to within 0.01 eV. r²SCAN puts the filled 5f levels of protactinium too high and the empty ones too low, so the real gap may be much wider than r²SCAN's. Here k is in the reciprocal axes of the conventional cell."]}, "run_times": {"relaxation_and_ground_state": ["The learned potential PET-MAD, first guess at the structure, which DFT may not use (9 atoms): 13 s on 4 vCPUs (Intel Xeon).", "r²SCAN+rVV10 single point, 6 runs (9 atoms): from 14 s (75 k-points, light settings) to 74 s (128 k-points, spin-polarised) on 4 vCPUs (Intel Xeon), summing to 3.2 min.", "r²SCAN+rVV10 single point, 3 runs (18 atoms, 32 k-points, spin-polarised, light settings): 17 to 26 s each on 16 vCPUs (Intel Xeon), summing to 67 s.", "r²SCAN+rVV10 relaxation, 4 runs (spin-polarised): from 20 s (9 atoms, 128 k-points, 2 steps) to 31 s (18 atoms, 64 k-points, 2 steps) on 16 vCPUs (Intel Xeon), summing to 1.7 min.", "r²SCAN+rVV10 single point with band energies, 2 runs (9 atoms, 128 k-points, spin-polarised): 21 s (bands at 23 k-points) and 31 s (bands at 39 k-points) on 16 vCPUs (Intel Xeon).", "r²SCAN+rVV10 single point with band energies (9 atoms, 32 k-points, bands at 10 k-points, spin-polarised): 48 s on 4 vCPUs (Intel Xeon).", "r²SCAN+rVV10+SOC single point with band energies, 2 runs (9 atoms, 32 k-points): 29 s (bands at 10 k-points) and 35 s (with a search for the band edges over many further k-points) on 16 vCPUs (Intel Xeon).", "Together these used 93 vCPU-minutes."]}}